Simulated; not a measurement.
{"reaction": "[MnI2]2 → 2 MnI2", "what": "Splitting the dimer of manganese diiodide, in the gas", "about": "Each species is calculated as one uncharged molecule in vacuum, in its lowest form found, whatever its form in a real solid, liquid or vapour. Molecules are chosen to fill series, and some have never been made.", "series": ["Splitting the dimer of MI2, in the gas", "Splitting the dimer of MnZ2, in the gas"], "method": {"program": "The DFT code, in Gaussian basis sets, with all electrons and scalar relativity (X2C).", "structures": "Shapes, conformers and spins were searched with the learned potential OrbMol-v2. The lowest few of each spin were then relaxed in PBE0-D3(BJ), which also gave the harmonic vibrations. That used x2c-TZVPPall on C and H, and the energies' basis on other atoms.", "energies": "Single points on those structures, each with a search for lower electronic states, in x2c-TZVPPall (quadruple zeta from K on) with added diffuse functions, and with no counterpoise correction. Open shells are unrestricted, and so is a singlet where that lowers it. Each species has the spin that is lowest in ωB97M-V, which is the main method. ωB97M(2) is a double hybrid. Its second-order term can fail badly for a partly filled d shell, above all in the first row.", "thermal_terms": "An ideal gas at 1 bar, of rigid rotors with PBE0-D3(BJ)'s unscaled harmonic vibrations. The entropy of modes under about 100 cm⁻¹ is damped by Grimme's formula. Only one conformer counts, so entropies and free energies of floppy molecules are rough. All the methods share these terms, and the spin–orbit shift.", "charges_and_bond_orders": "Intrinsic charges and spin populations come from the DFT code's own form of intrinsic atomic orbitals, and bond orders are Wiberg–Mayer indices in similar orbitals.", "spin_orbit_coupling": "Its shift is that of self-consistent two-component PBE0, in a triple-zeta basis with spin–orbit core potentials on heavy atoms. A light degenerate radical has its first-order lowering instead, and a free F, Cl or Br atom has its hydride's shift plus that lowering (an atom's from the DFT code's built-in PBE atom)."}, "check_against_measurements": "This reaction counts as unchecked, as the check had too few cases like it. On 20 measured enthalpies of splitting dimers (halides of Li, Na, K, Al, Ga, In, Sn and Fe, and Al2Me6), ωB97M-V is off by a mean of 5 kJ/mol (3.1%), and passes the marks that were set beforehand.", "check_of_the_search": "Of 139 random reactions that were searched again, with 2.5 times the effort and other random starts, 0 of 263 species and 2 of 32 saddles came out over 4 kJ/mol lower. The largest fall in a barrier was 41 kJ/mol (13%). The reaction enthalpies moved by a mean of 0.1 kJ/mol (0.04%). That leaves out 1 whose repeat hadn't ended.", "doubts": ["Some of these results are doubtful; see the notes after them."], "products_less_reactants": {"enthalpy_at_298_K_kJ_per_mol": {"ωB97M-V": 147.2, "PBE0-D3(BJ)": 145.3, "r²SCAN-D4": 143.1, "ωB97M(2)": 147.8}, "agreement": "The 4 values agree on its sign. They span 5 kJ/mol, or 3% of ωB97M-V's.", "no_value": {"CCSD(T)": "A species has opposed spins, which this run wasn't set up to hold."}, "its_parts_kJ_per_mol": {"ωB97M-V electronic energy": 149.9, "spin–orbit shift": -0.3, "PBE0-D3(BJ) zero-point energy": -1.6, "heating to 298 K": -0.9}, "PBE0-D3(BJ)_entropy_at_298_K_J_per_mol_K": 171, "ωB97M-V_Gibbs_energy_at_1_bar_kJ_per_mol": {"298 K": 96, "500 K": 60, "700 K": 23}, "D3(BJ)_dispersion's_part_of_PBE0's_value_kJ_per_mol": 20.4}, "ceilings_on_the_rate": {"method": "A rough ceiling, as no path was searched: the equilibrium constant, times the rate at which the two products would rejoin if every collision of hard spheres 5 Å across did so, and at most kT/h. A barrier to rejoining, a change of spin or the need to line up makes the real rate lower, perhaps by powers of ten. It's the forward rate alone, in the high-pressure limit, so a small molecule at a reactor's pressure can be far slower, and a surface far faster. The rates aren't checked against measurements, and an error of 10 kJ/mol changes one 8-fold at 300 °C. The methods share their entropies, whose error can be tenfold too, and isn't in the spread.", "200 °C": {"log10_of_the_rate_per_s": {"ωB97M-V": 2.1, "PBE0-D3(BJ)": 2.3, "r²SCAN-D4": 2.5, "ωB97M(2)": 2.0}, "spread_across_methods_in_powers_of_ten": 0.5, "in_ωB97M-V": {"set_by": "the products' parting", "ΔH_kJ_per_mol": 146, "log10_of_the_prefactor_of_exp(−ΔH/RT)_per_s": 18.2}}, "300 °C": {"log10_of_the_rate_per_s": {"ωB97M-V": 4.9, "PBE0-D3(BJ)": 5.1, "r²SCAN-D4": 5.3, "ωB97M(2)": 4.9}, "spread_across_methods_in_powers_of_ten": 0.4, "in_ωB97M-V": {"set_by": "the products' parting", "ΔH_kJ_per_mol": 145, "log10_of_the_prefactor_of_exp(−ΔH/RT)_per_s": 18.1}}, "400 °C": {"log10_of_the_rate_per_s": {"ωB97M-V": 6.9, "PBE0-D3(BJ)": 7.1, "r²SCAN-D4": 7.2, "ωB97M(2)": 6.9}, "spread_across_methods_in_powers_of_ten": 0.4, "in_ωB97M-V": {"set_by": "the products' parting", "ΔH_kJ_per_mol": 144, "log10_of_the_prefactor_of_exp(−ΔH/RT)_per_s": 18.1}}}, "species": [{"species": "[MnI2]2", "name": "manganese diiodide dimer", "formula": "I4Mn2", "spin": "singlet", "⟨S²⟩_in_ωB97M-V": 4.995, "spins_tried": ["singlet", "triplet", "septet", "undecet"], "electronic_energies_of_other_low_spins_over_this_one_kJ_per_mol": {"undecet": {"ωB97M-V": 7.5, "PBE0-D3(BJ)": 8.7, "r²SCAN-D4": 12.7, "ωB97M(2)": 8.6}}, "starts_relaxed": {"by the learned potential": 116, "by DFT, until clearly higher": 5}, "in_PBE0-D3(BJ)": {"bonds_to_the_centre": [{"ligand": "I", "count": 2, "distances_Å": {"Mn–I": 2.528}, "bond_order": 0.69, "relaxed_force_constant_N_per_m": 151, "ligand's_intrinsic_charge_e": -0.58}, {"ligand": "I", "count": 2, "binds": "bridging", "distances_Å": {"Mn–I": [2.697, 2.698]}, "sum_of_those_bonds'_orders": 0.79, "ligand's_intrinsic_charge_e": -0.52}], "angles_degrees": {"I–Mn–I": [103, 128]}, "distance_between_the_centres_Å": 3.345, "bond_order_between_the_centres": 0.03, "centre's_charge_e": {"intrinsic": 1.11, "Bader": 1.13}, "centre's_intrinsic_spin_population": 4.79, "dipole_moment_D": 0.0, "highest_filled_level_eV": -7.33, "orbital_gap_eV": 4.84, "zero_point_energy_kJ_per_mol": 8.6, "entropy_at_298_K_J_per_mol_K": 482, "strongest_harmonic_infrared_bands_[cm⁻¹,km/mol]": [[112, 2], [216, 38], [278, 149]], "atoms_Å": "Mn 0.000 0.000 0.000; I -1.843 -1.584 0.697; I -0.175 2.641 -0.522; Mn 2.437 2.098 -0.921; I 4.281 3.682 -1.616; I 2.612 -0.543 -0.400"}}, {"species": "MnI2", "name": "manganese diiodide", "formula": "I2Mn", "spin": "sextet", "⟨S²⟩_in_ωB97M-V": 8.76, "spins_tried": ["doublet", "quartet", "sextet"], "starts_relaxed": {"by the learned potential": 22, "by DFT, until clearly higher": 9}, "in_PBE0-D3(BJ)": {"bonds_to_the_centre": [{"ligand": "I", "count": 2, "distances_Å": {"Mn–I": 2.519}, "bond_order": 0.67, "relaxed_force_constant_N_per_m": 157, "ligand's_intrinsic_charge_e": -0.58}], "angles_degrees": {"I–Mn–I": [180]}, "centre's_charge_e": {"intrinsic": 1.16, "Bader": 1.13}, "centre's_intrinsic_spin_population": 4.91, "dipole_moment_D": 0.01, "highest_filled_level_eV": -7.57, "orbital_gap_eV": 4.65, "zero_point_energy_kJ_per_mol": 3.5, "entropy_at_298_K_J_per_mol_K": 326, "strongest_harmonic_infrared_bands_[cm⁻¹,km/mol]": [[338, 93]], "atoms_Å": "Mn 0.000 0.000 0.000; I -2.122 0.516 1.256; I 2.119 -0.522 -1.258"}}], "notes_on_the_results": {"doubts": ["In ωB97M-V, [MnI2]2 is a mixture of spins (⟨S²⟩ is 5.00, against 0.00 for a pure singlet), and its energy isn't corrected for that.", "In ωB97M-V the undecet of [MnI2]2 is only 8 kJ/mol higher, which is too little to be sure of its spin."], "remarks": ["The dimer is bridged by 2 I."]}, "run_times": ["search over shapes, conformers and spins, with the learned potential OrbMol-v2, 2 runs (3 to 6 atoms): 18 to 114 s each on 4 vCPUs (AMD EPYC).", "PBE0-D3(BJ) relaxations and vibrations, in the DFT code (6 atoms): 5,138 s on 16 vCPUs (AMD EPYC).", "single points in four functionals, with PBE0's charges and bond orders, in the DFT code, 2 runs (6 atoms): 377 to 1,224 s each on 8 vCPUs (AMD EPYC).", "PBE0-D3(BJ) relaxations and vibrations, in the DFT code (3 atoms): 3,023 s on 4 vCPUs (AMD EPYC).", "single points in four functionals, with PBE0's charges and bond orders, in the DFT code (3 atoms): 156 s on 4 vCPUs (AMD EPYC).", "PBE0 single points without and with spin–orbit coupling, in the DFT code (6 atoms): 435 s on 8 vCPUs (AMD EPYC).", "CCSD(T) in a triple-zeta basis, and MP2 in a quadruple-zeta one, in the DFT code, in which at least one calculation stopped for want of memory, 2 runs (6 atoms): 3,808 to 4,577 s each on 16 vCPUs (AMD EPYC, Intel Xeon).", "CCSD(T) in a triple-zeta basis, and MP2 in a quadruple-zeta one, in the DFT code, 2 runs (6 atoms): 3,646 to 4,542 s each on 32 vCPUs (AMD EPYC).", "PBE0 single points without and with spin–orbit coupling, in the DFT code (3 atoms): 52 s on 4 vCPUs (AMD EPYC).", "CCSD(T) in a triple-zeta basis, and MP2 in a quadruple-zeta one, in the DFT code (3 atoms): 52 s on 8 vCPUs (AMD EPYC)."]}